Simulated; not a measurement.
{"formula": "RbZr2(PO4)3", "space_group": "R-3c", "property": "infrared spectrum", "method": {"name": "r²SCAN, from the harmonic vibrations at Γ and the Born charges", "program": "dft", "known_error": "In our tests of r²SCAN on 200 measured infrared and Raman lines of 41 crystals, half of the frequencies were within 1.6% and nine in ten within 7%, soft ones worst, but no intensity was compared with a measurement."}, "notes": ["By symmetry, the optical modes are 8A1g + 17Eg, seen in Raman spectra alone; 9A2u + 18Eu, seen in infrared spectra alone; and 9A1u + 9A2g, seen in neither.", "Only a few kinds of bond are examined in naming a mode's motion, so it may also stretch others.", "The lines are at their harmonic, transverse frequencies. Stability away from Γ wasn't calculated. Intensities are areas, averaged over directions and for a mole of the formula as it's written. A relative one has the largest as 100, and is null where symmetry forbids the line. Brackets give the direction of the field that is absorbed. Only the main shares of the kinetic energy are given.", "The remaining notes are on the crystal's structure and ground state.", "The gap in r²SCAN is typically 20 to 30% too narrow, by our tests."], "values": {"infrared_active_lines": 27, "strongest_line_cm-1": 1001, "its_intensity_km_per_mol": 9067, "total_intensity_km_per_mol": 21531, "highest_polar_longitudinal_frequency_cm-1": 1217, "lines": [{"frequency_cm-1": 43, "symmetry": "Eu (⊥ c)", "relative_intensity": 0, "raman_active": false, "kinetic_energy": "Rb 95%"}, {"frequency_cm-1": 51, "symmetry": "Eu (⊥ c)", "relative_intensity": 0, "raman_active": false, "kinetic_energy": "Rb 86%"}, {"frequency_cm-1": 52, "symmetry": "A2g", "relative_intensity": null, "raman_active": false, "kinetic_energy": "O 96%", "motion": "turns PO₄ groups"}, {"frequency_cm-1": 80, "symmetry": "Eg", "relative_intensity": null, "raman_active": true, "kinetic_energy": "O 90%", "motion": "turns PO₄ groups"}, {"frequency_cm-1": 109, "symmetry": "A1u", "relative_intensity": null, "raman_active": false, "kinetic_energy": "Rb 87%"}, {"frequency_cm-1": 111, "symmetry": "Eu (⊥ c)", "relative_intensity": 0, "raman_active": false, "kinetic_energy": "O 85%", "motion": "turns PO₄ groups"}, {"frequency_cm-1": 124, "symmetry": "Eg", "relative_intensity": null, "raman_active": true, "kinetic_energy": "O 77%"}, {"frequency_cm-1": 125, "symmetry": "A1g", "relative_intensity": null, "raman_active": true, "kinetic_energy": "O 49%, Zr 48%"}, {"frequency_cm-1": 126, "symmetry": "A2u (∥ c)", "relative_intensity": 0, "raman_active": false, "kinetic_energy": "Rb 61%, O 29%"}, {"frequency_cm-1": 129, "symmetry": "Eg", "relative_intensity": null, "raman_active": true, "kinetic_energy": "Zr 54%, O 36%"}, {"frequency_cm-1": 136, "symmetry": "A2u (∥ c)", "relative_intensity": 0, "raman_active": false, "kinetic_energy": "O 80%, Rb 18%", "motion": "turns PO₄ groups"}, {"frequency_cm-1": 152, "symmetry": "A2u (∥ c)", "relative_intensity": 0, "raman_active": false, "kinetic_energy": "O 66%, P 26%", "motion": "shifts PO₄ groups"}, {"frequency_cm-1": 152, "symmetry": "A1g", "relative_intensity": null, "raman_active": true, "kinetic_energy": "O 68%, P 21%"}, {"frequency_cm-1": 156, "symmetry": "Eu (⊥ c)", "relative_intensity": 0, "raman_active": false, "kinetic_energy": "O 51%, Zr 31%, P 17%"}, {"frequency_cm-1": 158, "symmetry": "Eg", "relative_intensity": null, "raman_active": true, "kinetic_energy": "O 72%, P 21%", "motion": "shifts PO₄ groups"}, {"frequency_cm-1": 159, "symmetry": "A2g", "relative_intensity": null, "raman_active": false, "kinetic_energy": "O 40%, Zr 31%, P 29%", "motion": "shifts PO₄ groups"}, {"frequency_cm-1": 169, "symmetry": "A1u", "relative_intensity": null, "raman_active": false, "kinetic_energy": "O 80%", "motion": "turns PO₄ groups"}, {"frequency_cm-1": 172, "symmetry": "Eg", "relative_intensity": null, "raman_active": true, "kinetic_energy": "O 72%, Zr 18%"}, {"frequency_cm-1": 189, "symmetry": "A2g", "relative_intensity": null, "raman_active": false, "kinetic_energy": "O 85%", "motion": "turns PO₄ groups"}, {"frequency_cm-1": 202, "symmetry": "Eu (⊥ c)", "relative_intensity": 3, "raman_active": false, "kinetic_energy": "O 75%, Zr 19%", "motion": "turns PO₄ groups"}, {"frequency_cm-1": 210, "symmetry": "Eu (⊥ c)", "relative_intensity": 0, "raman_active": false, "kinetic_energy": "O 95%", "motion": "turns PO₄ groups"}, {"frequency_cm-1": 232, "symmetry": "A2g", "relative_intensity": null, "raman_active": false, "kinetic_energy": "Zr 52%, O 43%"}, {"frequency_cm-1": 233, "symmetry": "A2u (∥ c)", "relative_intensity": 3, "raman_active": false, "kinetic_energy": "O 80%, Zr 18%", "motion": "turns PO₄ groups"}, {"frequency_cm-1": 238, "symmetry": "Eu (⊥ c)", "relative_intensity": 2, "raman_active": false, "kinetic_energy": "Zr 56%, O 39%"}, {"frequency_cm-1": 261, "symmetry": "Eg", "relative_intensity": null, "raman_active": true, "kinetic_energy": "Zr 53%, O 45%"}, {"frequency_cm-1": 268, "symmetry": "A1u", "relative_intensity": null, "raman_active": false, "kinetic_energy": "Zr 62%, O 34%"}, {"frequency_cm-1": 285, "symmetry": "Eg", "relative_intensity": null, "raman_active": true, "kinetic_energy": "O 75%, Zr 16%"}, {"frequency_cm-1": 286, "symmetry": "Eu (⊥ c)", "relative_intensity": 0, "raman_active": false, "kinetic_energy": "O 85%", "motion": "shifts PO₄ groups"}, {"frequency_cm-1": 288, "symmetry": "A1g", "relative_intensity": null, "raman_active": true, "kinetic_energy": "O 66%, Zr 32%"}, {"frequency_cm-1": 297, "symmetry": "A1u", "relative_intensity": null, "raman_active": false, "kinetic_energy": "O 72%, Zr 18%"}, {"frequency_cm-1": 302, "symmetry": "Eu (⊥ c)", "relative_intensity": 31, "raman_active": false, "kinetic_energy": "O 63%, Zr 34%"}, {"frequency_cm-1": 306, "symmetry": "A2u (∥ c)", "relative_intensity": 21, "raman_active": false, "kinetic_energy": "O 69%, Zr 31%", "motion": "stretches Zr–O"}, {"frequency_cm-1": 310, "symmetry": "Eg", "relative_intensity": null, "raman_active": true, "kinetic_energy": "O 70%, Zr 23%", "motion": "stretches Zr–O"}, {"frequency_cm-1": 361, "symmetry": "A2g", "relative_intensity": null, "raman_active": false, "kinetic_energy": "O 81%, P 18%", "motion": "shifts PO₄ groups"}, {"frequency_cm-1": 373, "symmetry": "Eu (⊥ c)", "relative_intensity": 1, "raman_active": false, "kinetic_energy": "O 99%", "motion": "bends PO₄ groups"}, {"frequency_cm-1": 394, "symmetry": "Eg", "relative_intensity": null, "raman_active": true, "kinetic_energy": "O 96%", "motion": "bends PO₄ groups"}, {"frequency_cm-1": 413, "symmetry": "A1g", "relative_intensity": null, "raman_active": true, "kinetic_energy": "O 98%", "motion": "bends PO₄ groups"}, {"frequency_cm-1": 417, "symmetry": "Eu (⊥ c)", "relative_intensity": 1, "raman_active": false, "kinetic_energy": "O 98%", "motion": "bends PO₄ groups"}, {"frequency_cm-1": 423, "symmetry": "A1u", "relative_intensity": null, "raman_active": false, "kinetic_energy": "O 93%", "motion": "bends PO₄ groups"}, {"frequency_cm-1": 432, "symmetry": "Eg", "relative_intensity": null, "raman_active": true, "kinetic_energy": "O 97%", "motion": "bends PO₄ groups"}, {"frequency_cm-1": 434, "symmetry": "A1g", "relative_intensity": null, "raman_active": true, "kinetic_energy": "O 97%", "motion": "bends PO₄ groups"}, {"frequency_cm-1": 443, "symmetry": "A1u", "relative_intensity": null, "raman_active": false, "kinetic_energy": "O 88%", "motion": "bends PO₄ groups"}, {"frequency_cm-1": 550, "symmetry": "Eu (⊥ c)", "relative_intensity": 0, "raman_active": false, "kinetic_energy": "O 56%, P 43%", "motion": "bends PO₄ groups"}, {"frequency_cm-1": 551, "symmetry": "Eg", "relative_intensity": null, "raman_active": true, "kinetic_energy": "O 59%, P 41%", "motion": "bends PO₄ groups"}, {"frequency_cm-1": 556, "symmetry": "A2u (∥ c)", "relative_intensity": 0, "raman_active": false, "kinetic_energy": "O 52%, P 41%", "motion": "bends PO₄ groups"}, {"frequency_cm-1": 561, "symmetry": "Eu (⊥ c)", "relative_intensity": 0, "raman_active": false, "kinetic_energy": "O 58%, P 37%", "motion": "bends PO₄ groups"}, {"frequency_cm-1": 564, "symmetry": "A2g", "relative_intensity": null, "raman_active": false, "kinetic_energy": "O 60%, P 39%", "motion": "bends PO₄ groups"}, {"frequency_cm-1": 569, "symmetry": "A1u", "relative_intensity": null, "raman_active": false, "kinetic_energy": "O 60%, P 40%", "motion": "bends PO₄ groups"}, {"frequency_cm-1": 581, "symmetry": "Eg", "relative_intensity": null, "raman_active": true, "kinetic_energy": "O 62%, P 31%", "motion": "bends PO₄ groups"}, {"frequency_cm-1": 583, "symmetry": "A1g", "relative_intensity": null, "raman_active": true, "kinetic_energy": "O 63%, P 30%", "motion": "bends PO₄ groups"}, {"frequency_cm-1": 627, "symmetry": "A2u (∥ c)", "relative_intensity": 1, "raman_active": false, "kinetic_energy": "O 62%, P 38%", "motion": "bends PO₄ groups"}, {"frequency_cm-1": 629, "symmetry": "Eg", "relative_intensity": null, "raman_active": true, "kinetic_energy": "O 66%, P 32%", "motion": "bends PO₄ groups"}, {"frequency_cm-1": 638, "symmetry": "Eu (⊥ c)", "relative_intensity": 1, "raman_active": false, "kinetic_energy": "O 69%, P 27%", "motion": "bends PO₄ groups"}, {"frequency_cm-1": 649, "symmetry": "A2g", "relative_intensity": null, "raman_active": false, "kinetic_energy": "O 70%, P 25%", "motion": "bends PO₄ groups"}, {"frequency_cm-1": 1001, "symmetry": "Eu (⊥ c)", "relative_intensity": 100, "raman_active": false, "kinetic_energy": "O 61%, P 39%", "motion": "stretches P–O antisymmetrically"}, {"frequency_cm-1": 1010, "symmetry": "Eg", "relative_intensity": null, "raman_active": true, "kinetic_energy": "O 63%, P 37%", "motion": "stretches P–O antisymmetrically"}, {"frequency_cm-1": 1010, "symmetry": "Eu (⊥ c)", "relative_intensity": 15, "raman_active": false, "kinetic_energy": "O 62%, P 38%", "motion": "stretches P–O antisymmetrically"}, {"frequency_cm-1": 1013, "symmetry": "Eg", "relative_intensity": null, "raman_active": true, "kinetic_energy": "O 61%, P 39%", "motion": "stretches P–O antisymmetrically"}, {"frequency_cm-1": 1015, "symmetry": "A1g", "relative_intensity": null, "raman_active": true, "kinetic_energy": "O 60%, P 40%", "motion": "stretches P–O antisymmetrically"}, {"frequency_cm-1": 1022, "symmetry": "A2u (∥ c)", "relative_intensity": 52, "raman_active": false, "kinetic_energy": "O 60%, P 40%", "motion": "stretches P–O antisymmetrically"}, {"frequency_cm-1": 1025, "symmetry": "Eg", "relative_intensity": null, "raman_active": true, "kinetic_energy": "O 67%, P 32%", "motion": "stretches P–O antisymmetrically"}, {"frequency_cm-1": 1027, "symmetry": "A2g", "relative_intensity": null, "raman_active": false, "kinetic_energy": "O 59%, P 40%", "motion": "stretches P–O antisymmetrically"}, {"frequency_cm-1": 1032, "symmetry": "Eu (⊥ c)", "relative_intensity": 0, "raman_active": false, "kinetic_energy": "O 63%, P 37%", "motion": "stretches P–O antisymmetrically"}, {"frequency_cm-1": 1051, "symmetry": "Eu (⊥ c)", "relative_intensity": 0, "raman_active": false, "kinetic_energy": "O 97%", "motion": "stretches P–O symmetrically"}, {"frequency_cm-1": 1052, "symmetry": "Eg", "relative_intensity": null, "raman_active": true, "kinetic_energy": "O 92%", "motion": "stretches P–O"}, {"frequency_cm-1": 1053, "symmetry": "A1u", "relative_intensity": null, "raman_active": false, "kinetic_energy": "O 98%", "motion": "stretches P–O symmetrically"}, {"frequency_cm-1": 1078, "symmetry": "A1g", "relative_intensity": null, "raman_active": true, "kinetic_energy": "O 99%", "motion": "stretches P–O symmetrically"}, {"frequency_cm-1": 1190, "symmetry": "A2u (∥ c)", "relative_intensity": 2, "raman_active": false, "kinetic_energy": "O 68%, P 32%", "motion": "stretches P–O antisymmetrically"}, {"frequency_cm-1": 1199, "symmetry": "A1u", "relative_intensity": null, "raman_active": false, "kinetic_energy": "O 66%, P 34%", "motion": "stretches P–O antisymmetrically"}, {"frequency_cm-1": 1220, "symmetry": "A2g", "relative_intensity": null, "raman_active": false, "kinetic_energy": "O 65%, P 35%", "motion": "stretches P–O antisymmetrically"}]}, "structure": {"cell": {"a": 8.707, "c": 24.529}, "sites": [["Rb", "6b", 0, 0, 0], ["Zr", "12c", 0, 0, 0.1511], ["P", "18e", 0.2848, 0, 0.25], ["O", "36f", 0.0262, 0.2017, 0.9004], ["O", "36f", 0.0548, 0.2143, 0.2009]], "relaxed_in": "r²SCAN", "starting_structure": "a calculated one from the Materials Cloud three-dimensional crystals database, as copied in the data set Massive Atomic Diversity"}, "ground_state": {"method": "r²SCAN", "program": "dft", "energy_above_hull_meV_per_atom": 0, "magnetic_order": "none"}, "notes_on_the_results": {"notes": ["The Born charges, as means over directions and each element's atoms, are 1.27 for Rb, 5.61 for Zr, 4.36 for P and −2.13 for O. A line's dipole needn't follow from the mean Born charges, since their principal values run from −4.25 to −1.08 for O."]}, "run_times": {"this_property": ["r²SCAN DFPT Γ-point phonons, permittivity and Born charges with their ground state (36 atoms, 25 k-points, further k-points of its own for the field's response): 81 s on 16 vCPUs (AMD EPYC)."]}}